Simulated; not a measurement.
{"formula": "NaSrTbCl6", "space_group": "P-31c", "property": "orbital make-up of the electronic states", "method": {"name": "r²SCAN+rVV10, with Löwdin's projections of the states", "program": "our DFT code", "known_error": "In our tests on 61 crystals, our DFT code and VASP agreed within 0.05 eV on a centre and 1 point on a share nine times in ten, but another choice of orbitals often changes a share by 10 to 60% of itself, and typically moves a centre by 0.1 eV, or by 0.3 for an early metal's d and 0.7 for a metal's p."}, "notes": ["Our DFT code projects the states on free atoms' orbitals, made orthogonal by Löwdin's method, and our own script averages over energy, so counts and shares are approximate.", "A shell's centre is the mean energy of the middle 80% of its filled states, over all its element's atoms, and its marks are the means around their 10% and 90% points. Its count includes its share of the bonds, so a formally empty shell has one too.", "Energies are from the valence-band top, and states are counted down to −17 eV. A shell may have gaps between its marks, so its centre is a mean and needn't be a level. Weight in a distant band can pull a mark far out, and the centre too.", "The shares of the highest filled and the lowest empty state are means over any states that are degenerate with them. Those within 0.3 eV can differ, since a flatter band nearby can outweigh that state.", "The rest of the states lies in shells that aren't named, such as most elements' outer s, or in no orbital, as between the atoms. Most metals' empty p shells aren't projected on, so their neighbours' counts and shares take in part of that weight.", "The empty d shell of Sr is projected on for the shares, and not for the counts.", "The d shells of Sr and Tb are wide enough to take in part of the neighbours' states, so their weight in the filled states can be too high.", "The remaining notes are on the crystal's structure and ground state.", "Tb is calculated as trivalent, with its 4f electrons held in the core, so their moment and levels are left out. Its PAW file is pslibrary's, regenerated with an added f projector that was set by agreement with VASP.", "The gap in r²SCAN+rVV10 is usually too narrow, but the 4f levels that are left out, above all Pr's and Tb's, can really lie inside a wide gap, and make the real one narrower still."], "structure": {"cell": {"a": 6.893, "c": 12.424}, "sites": [["Na", "2c", "1/3", "2/3", 0.25], ["Sr", "2b", 0, 0, 0], ["Tb", "2d", "2/3", "1/3", 0.25], ["Cl", "12i", 0.0114, 0.3555, 0.6291]], "relaxed_in": "r²SCAN+rVV10", "starting_structure": "a calculated one from the Alexandria database"}, "values": {"filled_shells": {"Tb 5d": {"electrons_per_atom": 1.6, "centre_eV": null, "lower_mark_eV": null, "upper_mark_eV": -1.0}, "Cl 3p": {"electrons_per_atom": 5.6, "centre_eV": -1.05, "lower_mark_eV": -2.0, "upper_mark_eV": -0.2}}, "shares_within_0.3_eV_of_the_valence_band_top_percent": {"Cl 3p": 98, "Sr 4d": 1, "Tb 5d": 1}, "shares_within_0.3_eV_of_the_conduction_band_bottom_percent": {"Tb 5d": 79, "Cl 3p": 8, "Sr 4d": 6, "the rest": 7}, "shares_of_the_highest_filled_state_percent": {"Cl 3p": 100}, "shares_of_the_lowest_empty_state_percent": {"Tb 5d": 74, "Sr 4d": 11, "Cl 3p": 6, "the rest": 10}}, "ground_state": {"method": "r²SCAN+rVV10", "program": "our DFT code", "energy_above_hull_meV_per_atom": 30, "magnetic_order_without_4f_moments": "none"}, "notes_on_the_results": {"notes": ["Part of Tb 5d lies far down, among the s bands, which pull its lower mark down to −13.2 eV, and can pull its centre too, which comes out at −3.22 eV, so neither is given as a value."]}, "run_times": {"this_property": ["Our DFT code, r²SCAN+rVV10 single point with density of states, 2 runs (18 atoms, 75 k-points, 500-point k-mesh for the density of states): 52 to 60 s each on 16 vCPUs (Intel Xeon).", "Of these, the runs added for the analysis of the shells (methods run: r²SCAN+rVV10) used 16 vCPU-minutes.", "Of these, the runs added for the analysis of the band edges (methods run: r²SCAN+rVV10) used 14 vCPU-minutes.", "A calculation may also rest on runs that weren't added for it."]}}